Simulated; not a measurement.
{"formula": "BaInF6", "space_group": "P2/c", "property": "magnetic ordering temperature, exchange couplings and magnons", "method": {"name": "r²SCAN linear response, with a classical Monte Carlo", "program": "The DFT code and UppASD 6.0.2", "known_error": "Our tests had too few crystals with such spins to give its error."}, "notes": ["These values belong to the calculated collinear order, which may well not be the real one, and another order would have others.", "The spins are turned slightly, with all the electrons free to relax, and the energy is mapped on E = −Σ J e·e over pairs of unit vectors, so a positive J favours parallel spins.", "The response is on a k-mesh of 48 points, with 332 empty bands and a smearing of 0.05 eV.", "The Curie–Weiss temperature is much rougher than an ordering temperature, and can have the wrong sign where couplings compete.", "With the same couplings, quantum spins S would have mean-field and Curie–Weiss temperatures (S + 1)/S times as large as these classical ones.", "An element's sites are numbered as they come in the structure.", "The remaining notes are on the crystal's structure and ground state.", "Where the moments lie on non-metals, the gap in r²SCAN can be far narrower than a hybrid functional's.", "r²SCAN can choose the wrong magnetic order, or give one to a crystal that really has none."], "caution": "Some of these results are doubtful; see the notes after them.", "structure": {"cell": {"a": 4.73, "b": 7.811, "c": 6.702, "beta": 97.64}, "sites": [["Ba", "2e", 0, 0.2233, 0.25], ["In", "2f", 0.5, 0.7561, 0.25], ["F", "4g", 0.1494, 0.4233, 0.6627], ["F", "4g", 0.2164, 0.0659, 0.6233], ["F", "4g", 0.4436, 0.2932, 0.0409]], "relaxed_in": "r²SCAN", "starting_structure": "a calculated one from the Alexandria database"}, "values": {"neel_temperature_K": null}, "ground_state": {"method": "r²SCAN", "program": "dft", "energy_above_hull_meV_per_atom": 91, "magnetic_order": "antiferromagnetic", "kind_of_order_is_decided_in_this_method": false}, "notes_on_the_results": {"notes": ["None of the figures below is given as a value, since its spins lie on molecules or small clusters, whose atoms turn together, and the model takes each atom for a spin of its own.", "In this calculation it is an insulator. Its spins are F1 0.50 μB, with what they induce around them.", "The chief couplings in meV, each with the first atom's number of such neighbours and how their spins lie: F1–F1 +329.2 (1 at 1.95 Å, parallel), +0.30 (1 at 2.71 Å, opposed), −0.11 (1 at 3.37 Å, parallel), +0.05 (2 at 3.56 Å, opposed), +0.35 (2 at 4.73 Å, parallel).", "All of one atom's couplings add up to: F1 +329 meV. In such a sum each counts as positive where it favours this order. The model fades them out between 7 and 14 Å, and each sum is of the faded ones, though the chief couplings are given whole. In the model, parallel spins lie 0.36 meV per spin below this order, with the structure held.", "This order isn't quite stable in the model, but cooling it in UppASD finds nothing that is lower by a thousandth of its energy.", "In a classical Monte Carlo (UppASD) it is disordered even at a twenty-fifth of the 1280 K of mean field, so no ordering temperature or magnons are given. Its couplings of over a twentieth of the strongest join the spins only into small groups. The Curie–Weiss temperature is +1280 K for these classical spins.", "The remaining notes are on the crystal's structure and ground state.", "The crystal's relaxation began in space group R-3m with 8 atoms in the primitive cell, and didn't keep that symmetry.", "Against the structure on which the magnetic orders were first compared, the lowest one's relaxation strains the crystal by up to 6.1% and shifts atoms by up to 0.35 Å."]}, "run_times": {"this_property": ["r²SCAN single point (32 atoms, 30 k-points, spin-polarised, light settings): 14 s on 16 vCPUs (AMD EPYC).", "r²SCAN single point with exchange couplings (32 atoms, 48 k-points, spin-polarised): 10 min on 16 vCPUs (AMD EPYC).", "UppASD, classical Heisenberg Monte Carlo temperature scan with the model's ground state (8 spins and 740 couplings per cell, supercells of some thousands of spins): 9 s on 16 vCPUs (AMD EPYC).", "Together these used 2.8 vCPU-hours."]}}